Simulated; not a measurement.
{"series": "Capture at the levels of Y_Ti in anatase TiO₂", "what_changes": "the charge", "about": "These values are gathered from the members' own records, and the series may have further members that aren't given here. A pair of members is compared in the methods that have both. The methods disagree on it if two put it in opposite orders, each by more than any stated margin, and it's otherwise too close to tell if one is within that margin. Signs are counted likewise. A percentage is null where the mean size is within the margin. Agreement between methods doesn't show that they're right.", "quantities": [{"quantity": "the level above the valence band, in eV", "methods_and_checks": ["DFT, in supercells of 120 to 224 sites, with the screened hybrid HSE06, r²SCAN with 1/ε∞ of exact exchange (DD-r²SCAN), the middle-range hybrid HISS and plain r²SCAN. Each has its own band edges and its own curves, along the line between the two charges' minima. A small v is a vacancy. HSE06's levels passed their lab check, missing 55 measured ones, mostly in Si, Ge and GaN, by 0.13 eV on average (10% of the gap), while HISS's and r²SCAN's failed it. HSE06's differences within a host missed by 0.14 eV, nearly their own mean size, its only three in oxides were about 0.4 eV too shallow, and no gate oxide or silicon nitride was checked."], "members": [{"member": "(+1/0)", "note": "Its own record has further notes. The search for starts, in HSE06 or r²SCAN, met a state well under its own lowest Y_Ti(+1), at this charge or another, in which the host had rearranged further or another defect had formed. That state wasn't taken as a start. The search for starts, in HSE06 or r²SCAN, met a state well under its own lowest Y_Ti(0), at this charge or another, in which the host had rearranged further or another defect had formed. That state wasn't taken as a start.", "HSE06": 0.89, "DD-r²SCAN": 1.1, "HISS": 1.49, "r²SCAN": 0.18}, {"member": "(0/-1)", "note": "Its own record has further notes. The search for starts, in HSE06 or r²SCAN, met a state well under its own lowest Y_Ti(0), at this charge or another, in which the host had rearranged further or another defect had formed. That state wasn't taken as a start.", "HSE06": 0.98, "DD-r²SCAN": 1.19, "HISS": 1.59}]}, {"quantity": "the mean of the two charges' relaxation energies, in eV", "methods_and_checks": ["DFT, in supercells of 120 to 224 sites, with the screened hybrid HSE06, r²SCAN with 1/ε∞ of exact exchange (DD-r²SCAN), the middle-range hybrid HISS and plain r²SCAN. Each has its own band edges and its own curves, along the line between the two charges' minima. A small v is a vacancy. These missed their lab check: 20 in HSE06, mostly in GaN, were too large by 0.17 eV on average (53% of their mean), as an offset and not a factor, though changes within a host were good to 28%."], "members": [{"member": "(+1/0)", "note": "Its own record has further notes. HSE06's, DD-r²SCAN's and r²SCAN's rest on an extended curve.", "HSE06": 1.43, "DD-r²SCAN": 1.46, "HISS": 1.68, "r²SCAN": 1.02}, {"member": "(0/-1)", "note": "Its own record has further notes. HSE06's, DD-r²SCAN's and r²SCAN's rest on an extended curve.", "HSE06": 1.44, "DD-r²SCAN": 1.47, "HISS": 1.69, "r²SCAN": 1.12}], "agreement": {"margin": 0.03, "all methods": {"on_each_member's_sign": {"agree": 2, "disagree": 0}, "on_each_pair's_order": {"agree": 0, "disagree": 0}}, "DD-r²SCAN against HSE06": {"on_each_member's_sign": {"agree": 2, "disagree": 0}, "on_each_pair's_order": {"agree": 0, "disagree": 0}, "mean_difference": 0.03, "mean_absolute_difference_as_percent_of_the_mean_size": 2.1, "mean_absolute_difference_in_changes_between_members_as_percent_of_their_mean_size": null}, "HISS against HSE06": {"on_each_member's_sign": {"agree": 2, "disagree": 0}, "on_each_pair's_order": {"agree": 0, "disagree": 0}, "mean_absolute_difference_as_percent_of_the_mean_size": 17.4, "mean_absolute_difference_in_changes_between_members_as_percent_of_their_mean_size": null}, "r²SCAN against HSE06": {"on_each_member's_sign": {"agree": 2, "disagree": 0}, "on_each_pair's_order": {"agree": 0, "disagree": 0}, "mean_difference": -0.365, "mean_absolute_difference_as_percent_of_the_mean_size": 25.4, "mean_absolute_difference_in_changes_between_members_as_percent_of_their_mean_size": null}}}, {"quantity": "the classical barrier to capturing an electron, in eV, where the level is in the gap and the curves give one under 2.5", "methods_and_checks": ["DFT, in supercells of 120 to 224 sites, with the screened hybrid HSE06, r²SCAN with 1/ε∞ of exact exchange (DD-r²SCAN), the middle-range hybrid HISS and plain r²SCAN. Each has its own band edges and its own curves, along the line between the two charges' minima. A small v is a vacancy. These missed their lab check: half of 16 in HSE06 were 0.12 to 2.3 eV where the measured activation energy is under 0.09, so a high one doesn't show that the real capture is slow."], "members": [{"member": "(+1/0)", "note": "Its own record has further notes. HSE06's, DD-r²SCAN's and r²SCAN's rest on an extended curve."}, {"member": "(0/-1)", "note": "Its own record has further notes."}]}, {"quantity": "the classical barrier to capturing a hole, in eV, where the level is in the gap and the curves give one under 2.5", "methods_and_checks": ["DFT, in supercells of 120 to 224 sites, with the screened hybrid HSE06, r²SCAN with 1/ε∞ of exact exchange (DD-r²SCAN), the middle-range hybrid HISS and plain r²SCAN. Each has its own band edges and its own curves, along the line between the two charges' minima. A small v is a vacancy. These missed their lab check: half of 16 in HSE06 were 0.12 to 2.3 eV where the measured activation energy is under 0.09, so a high one doesn't show that the real capture is slow."], "members": [{"member": "(+1/0)", "note": "Its own record has further notes. HSE06's, DD-r²SCAN's and r²SCAN's rest on an extended curve.", "HSE06": 0.04, "DD-r²SCAN": 0.02, "HISS": 0.01}, {"member": "(0/-1)", "note": "Its own record has further notes. HSE06's, DD-r²SCAN's and r²SCAN's rest on an extended curve.", "HSE06": 0.03, "DD-r²SCAN": 0.01, "HISS": 0.0}]}]}